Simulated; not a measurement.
{"formula": "Sr3As4", "space_group": "Fdd2", "property": "point defect", "of": {"defect": "As vacancy", "site": ["As", "16b", 0.0859, 0.3299, 0.4811]}, "method": {"name": "DD-RSH-CAM supercell at one k-point, with the atoms held where r²SCAN+rVV10 left them after a search in PBEsol, and corrected for its size", "program": "VASP 6.6.1, with our DFT code for the band gap and the permittivities, and pydefect 0.10.1 for the correction", "known_error": "This sort of defect wasn't checked systematically, but donors' levels deeper than 0.1 eV were 0.4 eV from measured ones on average, and anion vacancies' 0.2 eV."}, "notes": ["A shallow level's depth isn't the hybrid's own, since the model takes its mass and permittivity from the study in r²SCAN."], "caution": "Some of these results are doubtful; see the notes after them.", "structure": {"cell": {"a": 14.845, "b": 17.854, "c": 5.975}, "sites": [["Sr", "8a", 0, 0, 0], ["Sr", "16b", 0.002, 0.1672, 0.4745], ["As", "16b", 0.0859, 0.3299, 0.4811], ["As", "16b", 0.0859, 0.4978, 0.001]], "relaxed_in": "r²SCAN+rVV10", "starting_structure": "a measured one from the Crystallography Open Database"}, "values": {"host_band_gap_eV": 1.2, "stable_charges": [1, 0], "further_charges_may_be_stable": true, "transition_levels": [{"charges": "+1/0", "above_valence_band_eV": 1.17, "below_conduction_band_eV": 0.03, "kind": "shallow donor"}]}, "ground_state": {"method": "r²SCAN+rVV10", "program": "our DFT code", "energy_above_hull_meV_per_atom": 0, "magnetic_order": "none"}, "notes_on_the_results": {"notes": ["Charges from +3 to −1 were calculated, in a supercell of 56 atoms whose images lie 12.0 Å apart. There, at one mean-value k-point, away from Γ, VASP relaxed eight defect structures with PBEsol, and then, with r²SCAN+rVV10, the best at each charge that the defect held. A relaxation stops, often at its first step in the second functional, once it is predicted to gain under 4 meV more in the first or 8 meV in the second, and that gain is counted. One that runs out of steps may have up to 50 meV left. The size correction (after Kumagai and Oba) uses a static permittivity of 13.5 to 18.7 by axis. Of two sites it is on the one that is lowest at a charge of +1, by 0.65 eV in PBEsol. Its other charges were started only there, and on another site its levels may differ.", "VASP then ran DD-RSH-CAM on two of the defect's structures and on the perfect cell, with the atoms held. Those are the states that were stable in r²SCAN or might become so, and the hybrid hasn't tested any other charge. The valence-band top is the perfect cell's highest level, moved by r²SCAN's step from its k-point to the true top, and the gap of 1.2 eV is DD-RSH-CAM's by our DFT code. DD-RSH-CAM's share of exact exchange falls from 100% at short range to 10% at long range, which is the inverse of the crystal's electronic permittivity, and is half way between at 0.4 Å.", "As the Fermi level rises through the gap, the defect's charge seems to go from +1 to 0. (+1/0) is shallow: no deeper state of its electron was found, and a hydrogen-like model with a calculated band mass of 0.44 free-electron masses binds it by roughly 0.025 eV. No negative state was found to be stable in the gap.", "Counting from the valence-band top, the study from r²SCAN+rVV10's energies, in HSE06's gap of 1.1 eV, has (+1/0) shallow, about 0.025 eV from the conduction-band bottom by a hydrogen-like model.", "At a charge of +1, its nearest As (at first 2.47 Å away) moves about 0.15 Å inwards.", "In DD-RSH-CAM some of the charge is in a band at a charge of 0, so that state is left out.", "These further numbers aren't settled. A state at a charge of 0 isn't counted, since some of the charge is in a band. If it is counted, then by DD-RSH-CAM's own states, at +1 and 0, (+1/0) lies 0.04 eV inside the conduction band. The energy of so spread an electron depends on the cell. At its one k-point, the perfect crystal's lowest empty level lies 0.27 eV above the conduction-band bottom, and the electron gains up to 0.16 eV by exchange with itself.", "The study in r²SCAN has these doubts, which the hybrid hasn't tested. A separate search, for the crystal's doping limits, found this defect lower, with a formation energy at the valence-band top of 1.77 eV at a charge of −1, though perhaps on another site. So a stable charge or a level may be missing or wrong here.", "The remaining notes are on the crystal's structure and ground state.", "At its size, the gap in r²SCAN+rVV10 is typically 20 to 40% too narrow, by our tests, and can be under half the real one."]}, "run_times": {"this_property": ["Our DFT code, r²SCAN DFPT permittivity and Born charges with their ground state (14 atoms, 81 k-points, further k-points of its own for the field's response): 1.8 min on 16 vCPUs (AMD EPYC).", "Our DFT code, RPA@r²SCAN dielectric matrix at one q-point with its ground state (14 atoms, 3 k-points, 1,652 empty bands, 150 eV screening cutoff): 91 s on 16 vCPUs (AMD EPYC).", "Our DFT code, DD-RSH-CAM single point (14 atoms, 45 k-points): 3.3 min on 16 vCPUs (AMD EPYC).", "Our DFT code, DD-RSH-CAM's screened stand-in single point with band energies (14 atoms, 45 k-points, bands at 3 k-points): 5.5 min on 16 vCPUs (AMD EPYC).", "Our DFT code, r²SCAN single point, 2 runs (14 atoms): 14 s (24 k-points) and 41 s (160 k-points) on 4 vCPUs (AMD EPYC).", "Our DFT code, r²SCAN single point with band energies (14 atoms, 81 k-points, bands at 89 k-points): 86 s on 16 vCPUs (Intel Xeon).", "Our DFT code, r²SCAN single point with band energies, 2 runs (14 atoms): 36 s (75 k-points, bands at 4 k-points) and 38 s (81 k-points, bands at 18 k-points) on 4 vCPUs (AMD EPYC).", "Our DFT code, HSE06 single point with band energies (14 atoms, 45 k-points, bands at 3 k-points): 6.7 min on 16 vCPUs (Intel Xeon).", "Our DFT code, r²SCAN DFPT Γ-point phonons, permittivity and Born charges with their ground state (14 atoms, 81 k-points, further k-points of its own for the field's response): 3.0 min on 16 vCPUs (AMD EPYC).", "pydefect, finite-size charge corrections, 8 runs: 2 to 3 s each on 4 vCPUs, summing to 17 s.", "Its runs, timed or not, include those on the perfect crystal, and the semilocal search for the defect's structures."]}}